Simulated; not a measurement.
{"series": "Cd on C's site in different crystals", "what_changes": "the host, in order of its band gap", "about": "These values are gathered from the members' own records, and the series may have further members that aren't given here. A pair of members is compared in the methods that have both. The methods disagree on it if two put it in opposite orders, each by more than any stated margin, and it's otherwise too close to tell if one is within that margin. Signs are counted likewise. A percentage is null where the mean size is within the margin. Agreement between methods doesn't show that they're right.", "quantities": [{"quantity": "the donor level, at which it stops being positive, in eV below the conduction-band bottom", "methods_and_checks": ["Each member is one guest atom in a supercell at one k-point, corrected for the cell's size, and usually by a larger cell in r²SCAN, which in narrow gaps has four. With VASP its structures were searched for in PBEsol and relaxed in r²SCAN, with rVV10 where that is named. The hybrids HSE06 and DD-RSH-CAM, in our DFT code, start mainly from those and from each other's, and r²SCAN's levels are set against HSE06's band edges, so the three aren't independent. Spin–orbit coupling is left out. Where an element has several sites, members may be on different ones. A value that isn't settled is left out, and the members' own records have further doubts. On 104 measured levels r²SCAN was 14% of the gap off on average, which passed our mark. It missed on 3d metals on a site and in Ge. On 105 measured levels HSE06 was 13% of the gap off on average, which passed our mark. It missed on 3d metals on a site, on interstitials and in Ge. On 98 measured levels DD-RSH-CAM was 16% of the gap off on average, which passed our mark. It missed on 3d metals on a site, on interstitials, in Ge, on single acceptors, on interstitial hydrogen and on 3d metals. The tests of the method as it's run here weren't blind: the calculation, and our rules for which values count, were refined after results on those cases had been seen, though nothing was fitted to them. In earlier blind tests against measurement, all three passed our mark on hydrogen and missed it on single donors, and r²SCAN passed it on 3d metals and missed it on single acceptors. A level in the gap is never negative, so the tally of signs says nothing here."], "members": [{"member": "SiC (F-43m)", "r²SCAN": 0.04, "HSE06": 0.15, "DD-RSH-CAM": 0.18}, {"member": "SiC (P6_3mc)", "r²SCAN": 1.17, "HSE06": 1.29, "DD-RSH-CAM": 1.32}, {"member": "C (Fd-3m)", "r²SCAN": 3.51, "HSE06": 3.67, "DD-RSH-CAM": 3.71}, {"member": "Si2CN4 (Aea2)", "note": "It was also given starting structures that our other runs suggested, which other members may have lacked.", "r²SCAN": 4.0, "HSE06": 4.18, "DD-RSH-CAM": 4.68}], "agreement": {"margin": 0.05, "all methods": {"on_each_member's_sign": {"agree": 3, "disagree": 0, "too_close_to_tell": 1}, "on_each_pair's_order": {"agree": 6, "disagree": 0}}, "HSE06 against r²SCAN": {"on_each_member's_sign": {"agree": 3, "disagree": 0, "too_close_to_tell": 1}, "on_each_pair's_order": {"agree": 6, "disagree": 0}, "mean_difference": 0.142, "mean_absolute_difference_as_percent_of_the_mean_size": 6.5, "mean_absolute_difference_in_changes_between_members_as_percent_of_their_mean_size": 1.8}, "DD-RSH-CAM against r²SCAN": {"on_each_member's_sign": {"agree": 3, "disagree": 0, "too_close_to_tell": 1}, "on_each_pair's_order": {"agree": 6, "disagree": 0}, "mean_difference": 0.292, "mean_absolute_difference_as_percent_of_the_mean_size": 13.4, "mean_absolute_difference_in_changes_between_members_as_percent_of_their_mean_size": 11.7}}}, {"quantity": "the acceptor level, at which it turns negative, in eV above the valence-band top", "methods_and_checks": ["Each member is one guest atom in a supercell at one k-point, corrected for the cell's size, and usually by a larger cell in r²SCAN, which in narrow gaps has four. With VASP its structures were searched for in PBEsol and relaxed in r²SCAN, with rVV10 where that is named. The hybrids HSE06 and DD-RSH-CAM, in our DFT code, start mainly from those and from each other's, and r²SCAN's levels are set against HSE06's band edges, so the three aren't independent. Spin–orbit coupling is left out. Where an element has several sites, members may be on different ones. A value that isn't settled is left out, and the members' own records have further doubts. On 104 measured levels r²SCAN was 14% of the gap off on average, which passed our mark. It missed on 3d metals on a site and in Ge. On 105 measured levels HSE06 was 13% of the gap off on average, which passed our mark. It missed on 3d metals on a site, on interstitials and in Ge. On 98 measured levels DD-RSH-CAM was 16% of the gap off on average, which passed our mark. It missed on 3d metals on a site, on interstitials, in Ge, on single acceptors, on interstitial hydrogen and on 3d metals. The tests of the method as it's run here weren't blind: the calculation, and our rules for which values count, were refined after results on those cases had been seen, though nothing was fitted to them. In earlier blind tests against measurement, all three passed our mark on hydrogen and missed it on single donors, and r²SCAN passed it on 3d metals and missed it on single acceptors. A level in the gap is never negative, so the tally of signs says nothing here."], "members": [{"member": "SiC (F-43m)", "note": "None is counted, though there may be one, in each method."}, {"member": "SiC (P6_3mc)", "r²SCAN": 2.75, "HSE06": 2.6, "DD-RSH-CAM": 2.76}, {"member": "C (Fd-3m)", "r²SCAN": 2.7, "HSE06": 2.51, "DD-RSH-CAM": 2.71}, {"member": "Si2CN4 (Aea2)", "note": "It is (0/−2) in each method. It was also given starting structures that our other runs suggested, which other members may have lacked.", "r²SCAN": 3.41, "HSE06": 3.47, "DD-RSH-CAM": 4.46}], "agreement": {"margin": 0.05, "all methods": {"on_each_member's_sign": {"agree": 3, "disagree": 0}, "on_each_pair's_order": {"agree": 2, "disagree": 0, "too_close_to_tell": 1}}, "HSE06 against r²SCAN": {"on_each_member's_sign": {"agree": 3, "disagree": 0}, "on_each_pair's_order": {"agree": 2, "disagree": 0, "too_close_to_tell": 1}, "mean_difference": -0.0933, "mean_absolute_difference_as_percent_of_the_mean_size": 4.5, "mean_absolute_difference_in_changes_between_members_as_percent_of_their_mean_size": 35.2}, "DD-RSH-CAM against r²SCAN": {"on_each_member's_sign": {"agree": 3, "disagree": 0}, "on_each_pair's_order": {"agree": 2, "disagree": 0, "too_close_to_tell": 1}, "mean_difference": 0.357, "mean_absolute_difference_as_percent_of_the_mean_size": 12.1, "mean_absolute_difference_in_changes_between_members_as_percent_of_their_mean_size": 146.5}}}, {"quantity": "formation energy from the elements at 0 K, with the Fermi level in mid-gap, in eV", "methods_and_checks": ["The guest comes from its element at 0 K, and any atom that it replaces returns to its own, so no compound limits their chemical potentials. The Fermi level is in the middle of HSE06's gap, and each method has its own lowest charge there. The elements have r²SCAN's structures and magnetic orders in each method, but for weak moments and moves worth under 0.05 eV, and any change that r²SCAN found in a larger supercell is added in each. Unless it's noted otherwise, the r²SCAN and rev-vdW-DF2 values are VASP's, shifted by our DFT code's difference from it on single points in r²SCAN. The HSE06 value comes from the same code and supercells as its levels, with no dispersion forces. The rev-vdW-DF2 value comes from single points in VASP on r²SCAN's structures and spins, at each charge within 0.5 eV of the lowest in r²SCAN. HSE06's and rev-vdW-DF2's formation energies haven't been checked against measurements."], "members": [{"member": "SiC (F-43m)", "note": "The charge in mid-gap is +3 in r²SCAN, +2 in HSE06, +2 in rev-vdW-DF2.", "r²SCAN": 8.55, "HSE06": 8.92, "rev-vdW-DF2": 8.18}, {"member": "SiC (P6_3mc)", "r²SCAN": 9.65, "HSE06": 9.85, "rev-vdW-DF2": 9.25}, {"member": "C (Fd-3m)", "note": "The charge in mid-gap is 0 in r²SCAN, −1 in HSE06, −1 in rev-vdW-DF2. The shift of VASP's values is 0.33 eV downwards.", "r²SCAN": 15.72, "HSE06": 15.88, "rev-vdW-DF2": 15.37}, {"member": "Si2CN4 (Aea2)", "note": "It was also given starting structures that our other runs suggested, which other members may have lacked.", "r²SCAN": 3.7, "HSE06": 3.75, "rev-vdW-DF2": 3.07}], "agreement": {"margin": 0.1, "all methods": {"on_each_member's_sign": {"agree": 4, "disagree": 0}, "on_each_pair's_order": {"agree": 6, "disagree": 0}}, "HSE06 against r²SCAN": {"on_each_member's_sign": {"agree": 4, "disagree": 0}, "on_each_pair's_order": {"agree": 6, "disagree": 0}, "mean_difference": 0.195, "mean_absolute_difference_as_percent_of_the_mean_size": 2.1, "mean_absolute_difference_in_changes_between_members_as_percent_of_their_mean_size": 2.7}, "rev-vdW-DF2 against r²SCAN": {"on_each_member's_sign": {"agree": 4, "disagree": 0}, "on_each_pair's_order": {"agree": 6, "disagree": 0}, "mean_difference": -0.438, "mean_absolute_difference_as_percent_of_the_mean_size": 4.7, "mean_absolute_difference_in_changes_between_members_as_percent_of_their_mean_size": 2.3}}}]}